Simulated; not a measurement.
{"property": "XPS core-level shifts at a defect", "host": "tetragonal SrTiO₃", "formula": "SrTiO3", "space_group": "I4/mcm", "defect": "La on a site of Sr next to a vacancy of O", "symbol": "La_Sr–v_O(+3)", "charge": 3, "series": ["Core-level shifts of the host's atoms around a guest on a site of Sr next to a vacancy of O in tetragonal SrTiO₃"], "method": "Every value is calculated by DFT, and not measured, in the plane-wave PAW program VASP 6.6.1. The cell has 130 sites, on a lattice from r²SCAN in our DFT code, with one mean-value k-point, a cutoff of 410 eV and the PAW files La, O, Sr_sv and Ti_sv. The start is the lowest state of this charge in an earlier search of many sites, shapes and spins, in r²SCAN and HSE06. Its relaxation is in the meta-GGA r²SCAN, as a closed shell. That state's bonds, charges and core levels are used to choose at most three atoms, within 5.5 Å of the defect. On that structure, r²SCAN, the screened hybrid HSE06 and the GGA PBEsol give each one's binding energy as the difference of two total energies (ΔSCF), without and with a whole core hole. Its electron leaves the cell, the valence electrons relax, and the atoms and the other core electrons are held. The hole has no spin, and there is no spin–orbit coupling. Such an energy holds a constant of the PAW file, so only its shift is given, from a reference in the same supercell. Our own code aligns each cell with the perfect one by its far atoms' core levels, and takes out the potential of a charged defect's images, as Kumagai and Oba's point charges (Phys. Rev. B 89, 195205) in the crystal's calculated static permittivity. Bader charges are from critic2, with the smooth valence density summed in the whole density's basins, so they can differ from all-electron ones. The warm-ups start from neutral atoms' density, which in a charged cell draws a harmless warning from VASP's mixer (BRMIX).", "definitions": "A positive shift is to a higher binding energy. It's that between two peaks of one sample, with one Fermi level, in the limit of few defects. A defect that moves the Fermi level also moves all the peaks together, which isn't counted. A charged defect's own potential is counted, with no screening by free carriers or by a nearby defect of the other sign. The initial-state part is from the Kohn–Sham core level in the ground state, and the screening part is the rest, which is negative where the electrons screen the hole better than at the reference. The final state is the one that an SCF with a closed shell reached, and there are no satellites, widths or intensities. Few atoms lie beside a dilute defect, so a shift doesn't show that its peak could be seen. A small v is a vacancy.", "lab_check": "This method missed its lab check, whose mark was a mean miss of 25%. On 36 shifts of a host's atom with one or two known bonds changed, r²SCAN's mean miss was 0.63 eV, or 56% of the measured shifts' mean size (59% in HSE06 and 52% in PBEsol). Of the 34 that were measured at 0.3 eV or more, it gave 33 the right sign and 1 almost no shift, but it gave the smaller shift of Si–H in silicon the wrong sign. All are lines of O, C, Si, Ge or As, so no metal's line was checked, and none was measured at a lone defect in a bulk crystal. They are of the same bond at a surface, at an interface or in a film, where its strain, screening and charge differ. Our shift was too large in 13 of the 14 where our defect was charged (mostly O–H), and too small in 15 of the 22 where it was neutral. On 6 shifts between two forms of a guest, mostly in heavily doped or implanted samples, r²SCAN's mean miss was 2.55 eV (89%), with every sign right. Most of that miss is from two shifts in SiO₂ between forms of opposite charge, which it made about 2.5 times too large.", "known_error": "In our tests in r²SCAN, a cell about twice as large moved 35 shifts at 16 charged defects by a mean 0.02 eV (1.5% of their mean size) and at most 0.08, and 12 shifts at 6 neutral ones by a mean 0.04 eV (6%) and at most 0.15, at a deep defect in silicon. A cutoff of 600 eV with harder PAW files for the light elements moved 20 shifts by a mean 0.01 eV (0.7%). Like atoms' core levels in the perfect cells differ by up to 0.04 eV, and mostly by under 0.01, so a shift of under 0.1 eV means little. Searching 61 defects again, with three times the random moves, found a lower state at 7 of their 183 stable charges (4%).", "notes": ["La's own line isn't given, as charge that falls into its 4f shell splits that line."], "lines": [{"line": "O 1s", "atom": "O10", "which": "the O whose bonds the defect changes most, or one of several such, which is on or near a site of its own, 2.6 Å from the nearest part of the defect", "neighbours_in_r²SCAN": "2 Ti at 1.93 to 2.05 Å, 1 La at 2.63 Å and 3 Sr at 2.64 to 3.02 Å", "Bader_charge_in_r²SCAN_e": -1.32, "against": "the line of O on the same kind of site in the perfect crystal", "shift_eV": {"r²SCAN": 0.14, "HSE06": 0.15, "PBEsol": 0.11}, "shift_from_the_mean_line_of_all_its_sites_eV": {"r²SCAN": 0.13, "HSE06": 0.15, "PBEsol": 0.11}, "agreement_between_methods": "The three methods agree on the sign. They span 0.04 eV, or 30% of their mean size.", "parts_in_r²SCAN_eV": {"initial_state": 0.16, "screening": -0.02}, "alignment_and_images_included_in_r²SCAN_eV": 0.11, "reference_sites_in_r²SCAN": [{"is_this_atom's": true, "share": 0.67, "neighbours": "2 Ti at 1.96 Å and 4 Sr at 2.67 to 2.85 Å", "Bader_charge_e": -1.31, "shift_from_the_mean_eV": 0.0}, {"share": 0.33, "neighbours": "2 Ti at 1.96 Å and 4 Sr at 2.76 Å", "Bader_charge_e": -1.31, "shift_from_the_mean_eV": 0.01}]}, {"line": "Ti 2p", "atom": "Ti2", "which": "the Ti whose bonds the defect changes most, or one of several such, which is on or near a site of its own, 2.1 Å from the nearest part of the defect", "neighbours_in_r²SCAN": "5 O at 1.78 to 1.95 Å", "Bader_charge_in_r²SCAN_e": 2.21, "against": "the line of Ti in the perfect crystal", "shift_eV": {"r²SCAN": -0.23, "HSE06": -0.31, "PBEsol": -0.21}, "agreement_between_methods": "The three methods agree on the sign. They span 0.10 eV, or 40% of their mean size.", "parts_in_r²SCAN_eV": {"initial_state": -0.37, "screening": 0.14}, "alignment_and_images_included_in_r²SCAN_eV": 0.11, "reference_sites_in_r²SCAN": [{"neighbours": "6 O at 1.96 Å", "Bader_charge_e": 2.29}]}, {"line": "Sr 3d", "atom": "Sr22", "which": "the Sr whose bonds the defect changes most, or one of several such, which is on or near a site of its own, 4.8 Å from the nearest part of the defect", "neighbours_in_r²SCAN": "12 O at 2.62 to 3.07 Å", "Bader_charge_in_r²SCAN_e": 1.64, "against": "the line of Sr in the perfect crystal", "shift_eV": {"r²SCAN": 0.07, "HSE06": 0.08, "PBEsol": 0.07}, "agreement_between_methods": "The three methods agree that it's within 0.1 eV of zero. They span 0.01 eV.", "parts_in_r²SCAN_eV": {"initial_state": 0.05, "screening": 0.02}, "alignment_and_images_included_in_r²SCAN_eV": 0.1, "reference_sites_in_r²SCAN": [{"neighbours": "12 O at 2.67 to 2.85 Å", "Bader_charge_e": 1.63}]}], "structure_in_r²SCAN": {"shape": "One La lies on a 12-fold site of Sr, with 11 O at 2.55 to 2.80 Å. A 6-fold site of O is empty, 2.96 Å from the La. The empty site of O is of kind 1 of 2, which has 2 Ti at 1.96 Å and 4 Sr at 2.67 to 2.85 Å in the perfect crystal.", "largest_force_eV_per_Å": 0.03, "triplet_above_the_closed_shell_at_this_structure_and_k_point_eV": 2.61, "nearest_and_most_shifted_atoms": {"columns": "atom, x, y and z (Å from the defect's middle), Bader charge (e), and initial-state shift (eV; O 1s, Sr 3d and Ti 2p) from its own site in the perfect crystal, or for one of the defect's own atoms from its reference", "rows": ["La1 0.760 -0.762 1.013 +2.18 –", "Ti2 0.821 2.156 -0.998 +2.21 -0.37", "Ti3 -2.158 -0.826 -0.993 +2.20 -0.37", "O4 0.502 1.804 0.860 -1.31 +0.12", "O5 -1.804 -0.500 0.860 -1.31 +0.13", "O6 -0.734 3.289 -1.025 -1.31 +0.15", "O7 2.043 -2.043 2.801 -1.30 +0.06", "O8 -3.306 0.724 -1.025 -1.31 +0.17", "O9 0.602 1.926 -2.917 -1.31 +0.18", "O10 -0.519 -1.852 -1.008 -1.32 +0.16", "O11 1.859 0.518 -0.999 -1.32 +0.16", "O12 -1.947 -0.609 -2.923 -1.31 +0.18", "O13 -0.676 -2.084 2.828 -1.30 +0.04", "O14 2.089 0.679 2.830 -1.30 +0.04", "O15 0.664 -3.455 0.920 -1.30 +0.02", "O16 3.462 -0.661 0.919 -1.30 +0.02", "Sr17 -2.105 2.105 1.010 +1.63 -0.30", "Sr18 0.767 -0.757 -3.037 +1.63 -0.26", "O19 2.113 3.381 -0.942 -1.25 +0.76", "O20 -3.376 -2.122 -0.921 -1.24 +0.75", "O21 2.043 3.426 2.707 -1.28 +0.22", "Sr22 -4.868 -0.703 0.983 +1.64 +0.05", "O23 -3.430 -2.042 -4.905 -1.28 +0.20"]}, "primitive_cell_Å": ["-5.5178 0.0000 0.0000", "0.0000 -5.5178 0.0000", "2.7589 2.7589 3.9129"], "supercell_matrix": [[-2, 1, 0], [-1, -1, 1], [2, 1, 3]], "nearest_image_Å": 12.3}, "run_times": ["r²SCAN relaxation in VASP, with core levels and a triplet's single point (129 atoms): 1,899 s on 16 vCPUs (AMD EPYC).", "r²SCAN relaxation of the perfect cell in VASP, with core levels and Bader charges (130 atoms): 259 s on 16 vCPUs (AMD EPYC).", "r²SCAN single point in VASP, and its Bader charges in critic2, 2 runs (129 to 130 atoms): 231 to 336 s each on 16 vCPUs (AMD EPYC, Intel Xeon).", "r²SCAN single points without a core hole and with each, in VASP, from a semilocal warm-up, 4 runs (129 to 130 atoms): 279 to 1,080 s each on 16 vCPUs (AMD EPYC).", "HSE06 single point without a core hole, in VASP, from a semilocal warm-up, 2 runs (129 to 130 atoms): 1,361 to 1,392 s each on 16 vCPUs (AMD EPYC).", "HSE06 single point with a core hole, in VASP, from a semilocal warm-up, 7 runs (129 to 130 atoms): 908 to 1,790 s each on 16 vCPUs (AMD EPYC).", "PBEsol single points without a core hole and with each, in VASP, from a semilocal warm-up, 4 runs (129 to 130 atoms): 173 to 526 s each on 16 vCPUs (AMD EPYC).", "PBEsol single point without a core hole, in VASP, from a semilocal warm-up (130 atoms): 203 s on 16 vCPUs (AMD EPYC)."]}